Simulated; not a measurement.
{"material": "amorphous Sb₅₃Se₄₇", "family": "infrared chalcogenide glasses", "design": {"base": "Sb", "second": "Se", "second_percent": 47, "third": null, "third_percent": 0, "fourth": null, "fourth_percent": 0}, "nominal_atomic_percent": {"Sb": 53.0, "Se": 47.0}, "method": "One cell of this glass, which learned potentials quenched from the melt and DFT then relaxed. One cell's values scatter about the glass's. The melts were cooled under a load, which was chosen to bring six trial glasses near their measured densities. So fast a quench leaves more disorder than a real glass has, and the composition may really crystallise or unmix. VASP then calculated the cells in r²SCAN+rVV10 at one k-point, without spin. A learned potential proposes how the ions follow a strain or a field, and directions in which it slides are pinned. That can leave one cell's modulus a fifth too high. The moduli are Voigt's averages, an upper bound. Neighbours are counted within 0.4 Å of the sum of their covalent radii but not across four-membered rings, and their means are over the atoms. The mean bond length averages each kind of bond's median. The formation energy is from the elements' crystals and molecules, with no correction. The electrons' responses are plain r²SCAN's. The spectrum is of independent electrons on a finer mesh, with the empty bands raised by HSE06's shift. Tauc's line is fitted where α is 100,000 to 400,000 per cm. The index is at 1550 nm, from that spectrum alone. The index leaves out the defects' absorption, below the Tauc gap or under 0.25 eV in r²SCAN. A nearly gapless cell's index can be a fifth from the others'.", "check_against_measurements": {"summary": "Against measurements on chalcogenide films and glasses, this method's mean error, and its root-mean-square error in a change, were: density 3% low and 4% (32 cases, and 1 with no value); Young's modulus 14% low and 20% (32 cases); index 7% high and 11% (18 cases); dielectric constant κ 4% high and 24% (8 cases, and 2 with no value); Tauc gap 22% low and 29% (27 cases). Over amorphous materials of all sorts, they were 1% high and 2% for 50 bond lengths, and 1% high and 13% for 53 coordination numbers. Between like materials the Tauc gap did no better than predicting no change. There were too few cases to judge dielectric constant κ. No formation energy or thermal conductivity was compared.", "properties": {"density": {"bar": "met", "least_change_taken_as_resolved": "10%"}, "Young's modulus": {"bar": "missed, with an error in a change of 20%, against a bar of 13% and 44% for predicting no change", "least_change_taken_as_resolved": "22%"}, "refractive index": {"bar": "missed, with an error in a change of 11%, against a bar of 3.5% and 22% for predicting no change", "least_change_taken_as_resolved": "13%"}, "mean bond length": {"bar": "missed, with an error in a change of 2.7% among films, against a bar of 2% and 22% for predicting no change", "least_change_taken_as_resolved": "4%"}, "mean coordination number": {"bar": "missed, with an error in a change of 13% (15% among films), against a bar of 10% and 69% for predicting no change", "least_change_taken_as_resolved": "17%"}}, "failed": {"Tauc gap, between like materials": "an error in a change of 29%, against a bar of 9% and 24% for predicting no change"}}, "atoms_in_the_cell": {"Sb": 54, "Se": 48}, "density_g_per_cm3": 5.529, "youngs_modulus_gpa": 22.469, "mean_coordination": 2.627, "mean_bond_length_angstrom": 2.717, "formation_energy_ev_per_atom": -0.112, "bulk_modulus_gpa": 17.977, "shear_modulus_gpa": 8.698, "failures": [], "structure_from_the_learned_potential": {"cubic_cell_side_angstrom": 14.462, "positions_angstrom": {"Sb": [[2.531, 8.654, 0.431], [8.76, 6.793, 12.635], [5.792, 13.587, 10.186], [13.394, 9.454, 12.564], [5.416, 9.971, 4.305], [13.355, 0.382, 5.462], [3.628, 13.383, 13.34], [5.83, 3.296, 9.404], [6.024, 3.365, 5.929], [0.166, 8.114, 3.539], [4.739, 14.015, 4.418], [6.39, 11.806, 7.92], [12.692, 14.254, 9.429], [5.424, 8.41, 10.21], [1.374, 12.159, 3.491], [0.031, 12.526, 0.912], [2.143, 13.995, 7.356], [2.059, 0.114, 11.237], [4.085, 10.064, 8.188], [12.911, 4.088, 0.876], [9.625, 5.076, 6.254], [9.329, 13.454, 12.202], [2.055, 5.741, 1.833], [14.115, 7.186, 7.557], [2.979, 4.475, 13.819], [7.815, 10.105, 9.82], [8.72, 0.147, 4.579], [14.032, 6.642, 12.16], [9.188, 2.729, 14.3], [3.375, 2.766, 3.881], [2.952, 5.945, 9.858], [5.634, 5.147, 0.292], [8.582, 8.37, 2.888], [10.446, 3.399, 3.998], [0.131, 4.303, 5.404], [13.393, 3.348, 10.573], [10.197, 8.767, 7.598], [10.684, 9.591, 0.118], [11.735, 10.137, 4.46], [9.203, 13.505, 8.105], [5.126, 9.746, 14.069], [10.34, 13.684, 2.311], [1.919, 0.312, 0.696], [8.238, 4.12, 2.254], [7.705, 0.303, 0.409], [1.346, 10.857, 13.426], [0.714, 3.352, 2.721], [6.904, 7.612, 6.965], [6.891, 1.626, 2.892], [13.457, 10.178, 9.773], [5.492, 1.214, 13.241], [7.019, 11.715, 12.069], [9.747, 4.171, 10.457], [13.009, 0.148, 13.511]], "Se": [[2.255, 6.816, 12.32], [0.568, 1.937, 13.386], [5.963, 8.221, 2.465], [7.109, 4.055, 12.888], [2.436, 9.395, 2.969], [5.128, 5.176, 7.68], [4.434, 8.248, 6.146], [11.353, 1.445, 1.409], [4.476, 2.512, 0.818], [2.507, 12.568, 9.498], [8.826, 10.66, 1.669], [6.959, 12.724, 3.94], [9.598, 6.991, 0.899], [3.412, 12.179, 5.928], [11.744, 4.343, 8.783], [7.507, 5.988, 4.959], [11.101, 5.247, 12.44], [11.036, 0.815, 7.596], [9.535, 9.251, 12.24], [0.677, 5.08, 8.907], [2.235, 3.043, 6.228], [14.119, 9.784, 5.525], [11.159, 12.209, 13.647], [12.393, 13.001, 3.867], [10.4, 12.243, 10.082], [11.23, 7.593, 5.437], [13.844, 6.488, 0.296], [14.386, 13.148, 11.693], [13.037, 9.732, 2.079], [7.966, 0.591, 9.908], [3.539, 3.524, 10.674], [14.177, 12.944, 7.065], [1.488, 6.56, 5.651], [11.036, 11.121, 7.068], [1.169, 0.286, 4.135], [4.005, 10.088, 11.636], [8.47, 6.317, 9.848], [8.31, 2.91, 7.081], [0.009, 1.673, 8.873], [11.605, 1.411, 11.392], [7.686, 9.8, 5.624], [11.865, 8.129, 9.545], [4.168, 5.19, 3.423], [1.12, 8.779, 8.992], [5.072, 1.505, 7.603], [6.008, 7.472, 13.208], [3.697, 12.817, 2.346], [12.019, 5.241, 3.034]]}}, "structure_relaxed_by_dft": {"cubic_cell_side_angstrom": 14.602, "positions_angstrom": {"Sb": [[2.485, 8.781, 0.455], [8.852, 6.815, 12.807], [5.963, 13.711, 10.371], [13.616, 9.579, 12.712], [5.544, 10.049, 4.459], [13.458, 0.425, 5.476], [3.715, 13.616, 13.377], [5.989, 3.408, 9.511], [6.006, 3.295, 6.057], [0.029, 8.257, 3.489], [4.622, 13.92, 4.4], [6.492, 12.046, 8.002], [12.901, 14.524, 9.466], [5.691, 8.587, 10.372], [1.148, 12.212, 3.441], [14.593, 12.683, 0.816], [2.174, 14.098, 7.339], [2.118, 0.197, 11.261], [4.259, 10.232, 8.399], [12.973, 4.17, 0.88], [9.591, 5.099, 6.25], [9.563, 13.579, 12.357], [2.168, 5.794, 1.852], [14.305, 7.344, 7.521], [3.069, 4.514, 13.961], [8.004, 10.326, 9.889], [8.514, 14.516, 4.568], [14.243, 6.764, 12.309], [9.242, 2.753, 14.557], [3.209, 2.661, 3.851], [3.0, 6.132, 9.956], [5.704, 5.303, 0.312], [8.668, 8.471, 2.761], [10.54, 3.363, 4.052], [0.062, 4.46, 5.398], [13.677, 3.489, 10.557], [10.341, 8.711, 7.825], [10.795, 9.725, 14.534], [11.768, 10.16, 4.695], [9.441, 13.604, 8.292], [5.132, 9.831, 14.269], [10.404, 13.764, 2.417], [1.975, 0.268, 0.679], [8.262, 4.005, 2.393], [7.704, 0.291, 0.372], [1.392, 10.992, 13.528], [0.64, 3.496, 2.733], [6.966, 7.64, 7.047], [6.833, 1.509, 2.879], [13.639, 10.223, 9.866], [5.531, 1.312, 13.299], [7.269, 11.834, 12.206], [9.935, 4.185, 10.595], [13.175, 0.302, 13.479]], "Se": [[2.293, 6.964, 12.417], [0.568, 2.005, 13.595], [6.01, 8.284, 2.602], [7.243, 4.114, 13.152], [2.322, 9.51, 2.984], [5.218, 5.19, 7.727], [4.481, 8.389, 6.41], [11.426, 1.371, 1.537], [4.517, 2.59, 0.759], [2.533, 12.778, 9.551], [8.743, 10.637, 1.335], [6.798, 12.683, 3.593], [9.56, 6.863, 0.958], [3.322, 12.151, 5.945], [11.914, 4.485, 8.9], [7.497, 6.062, 4.981], [11.182, 5.315, 12.638], [11.135, 0.881, 7.668], [9.759, 9.214, 12.2], [0.8, 5.196, 8.963], [2.112, 3.037, 6.169], [14.216, 9.785, 5.612], [11.257, 12.307, 13.934], [12.366, 13.088, 4.1], [10.743, 12.414, 10.271], [11.3, 7.596, 5.575], [14.055, 6.51, 0.328], [14.555, 13.389, 11.751], [13.002, 9.898, 2.209], [8.133, 0.569, 9.992], [3.77, 3.793, 10.881], [14.303, 13.168, 7.142], [1.51, 6.633, 5.634], [11.248, 11.053, 7.319], [1.079, 0.232, 4.087], [4.183, 10.224, 11.778], [8.563, 6.256, 9.968], [8.346, 2.863, 7.082], [0.074, 1.802, 8.838], [11.833, 1.557, 11.429], [7.787, 9.91, 5.81], [12.154, 8.103, 9.682], [4.173, 5.05, 3.469], [1.199, 8.961, 8.947], [5.055, 1.574, 7.831], [6.055, 7.586, 13.389], [3.509, 12.816, 2.32], [12.06, 5.28, 3.059]]}}, "run_times": ["melt and quench on a learned NEP in LAMMPS, and an anneal on PET-MAD-S 1.6, 6 runs (98 to 102 atoms): 829 to 1,030 s each on 4 vCPUs (AMD EPYC).", "r²SCAN+rVV10 relaxation in VASP, 6 runs (98 to 102 atoms): 392 to 1,081 s each on 16 vCPUs (AMD EPYC, Intel Xeon).", "r²SCAN response to a field in VASP, with no result, 3 runs: 67 to 14,324 s each on 16 vCPUs (AMD EPYC, Intel Xeon).", "r²SCAN+rVV10 elastic constants in VASP, 6 runs (98 to 102 atoms): 808 to 1,235 s each on 16 vCPUs (AMD EPYC, Intel Xeon).", "HSE06 levels in VASP, 4 runs (98 to 102 atoms): 156 to 224 s each on 16 vCPUs (AMD EPYC, Intel Xeon).", "r²SCAN optical spectrum in VASP, 4 runs (98 to 102 atoms): 381 to 644 s each on 16 vCPUs (AMD EPYC, Intel Xeon).", "r²SCAN response to a field in VASP (98 atoms): 3,258 s on 16 vCPUs (AMD EPYC).", "r²SCAN+rVV10 force constants in VASP (98 atoms): 412 s on 16 vCPUs (AMD EPYC)."]}